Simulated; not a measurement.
{"what": "Modifying a surface, as before an etch: added F, on bare Pd(100)", "coverage": "4 F atoms in the cell, which is 3.3 per nm², or 1/4 for each (1×1) cell of the unreconstructed face", "series": "The coverage changes, through 1, 4, 8, 12, 16, 24 and 32 in the cell.", "method": "Plane-wave PAW DFT in our DFT code, with a smooth cutoff centred on 570 eV, a Γ-centred 3×3 mesh, a dipole correction, and Gaussian smearing of 0.2 eV, extrapolated to zero. Slabs and gases were relaxed in r²SCAN+rVV10. RPBE and rev-vdW-DF2 are single points on the r²SCAN+rVV10 structures and lattice, and of those only rev-vdW-DF2 has dispersion. The cell keeps the untreated lattice, so a modified layer can be strained. Energies have no zero-point, thermal or spin–orbit terms, and none is a barrier. Each slab's energy had a search for lower electronic states, spin-polarised ones included. Each gas is the lowest of a few shapes, in each functional's own lowest spin, which needn't be the measured ground state.", "starting_surface": "Pd₈₀, over 121.1 Å². The slab was cut from the bulk crystal, with 5 atomic layers. The lowest 2 are held at the bulk's places.", "search": "Basin hopping with short anneals, on the learned potentials PET-MAD-XS and PET-MAD-S (1.6), which have no spin, tried 8,279 structures, with the added atoms on the surface, in its bonds and beneath it. The lowest structures with other added elements were also tried here, first on a learned potential. The surface's own atoms could move, but none was added or lost. A structure didn't count if a molecule had come off, if two like added atoms had bonded, if one lay among the held atoms, or if it stood over 6 Å above the starting top. DFT calculated 16 of them and relaxed 14, with PET-MAD-S choosing the optimiser's steps. The lowest in this cell needn't be the real surface's form, nor one that it can reach.", "known_errors": "This kind's check against measurements passed for structures, and missed for energies and levels. In r²SCAN+rVV10, 25 bond lengths of adatoms on metals, Si and Ge were off by a mean 1.3% (0.03 Å), and the commonest site was right in all 30 layers, though for I on Ni(100) the lowest structure was a rebuilt one, and not the measured overlayer. It overbound H, O, Cl and I on metals by a mean 12% of the bond to the free atom (0.41 eV in 14 cases, against a mark of 8%), and by 28% in the four with a halogen. On those 14, rev-vdW-DF2 erred by 12% and RPBE by 5%. They take the lowest calculated coverage, which can be below the measured one. In r²SCAN+rVV10, eight changes of a work function, ionisation energy or electron affinity were off by a mean 38% (0.51 eV, against a mark of 25%), and 11 of 12 measured signs were right. The largest error was 87% (2.6 eV), for O on diamond, where the search found a rebuilt layer that the real surface needn't have. Against nine measured enthalpies of reactions among main-group gases, the bare electronic energies were off by a mean 2% (0.16 eV) in r²SCAN+rVV10, 8% in RPBE, 5% in rev-vdW-DF2 and 2% in HSE06. Against four of tungsten's fluorides, which also lack spin–orbit coupling, r²SCAN+rVV10 overbound by a mean 7% (0.9 eV). Removal energies haven't been checked against measurements, and aren't etch rates. They can jump by several eV between coverages, with how well the hole heals. Of about 1,600 whose remaining atoms another calculation also reached, a fifth were over 10% lower with the rest in its lowest known form. RPBE's removal energies can be far below the others'. In one test each on Si, TiN and HfO₂, relaxing the slabs in RPBE at its own volume raised them by 1, 5 and 19% (up to 0.65 eV), which closed under a fifth of that difference. A second search, twice as hard and from another seed, ended over 0.05 eV a cell above or below the first in 3 of 78 plain overlayers, and in 33 of 76 rebuilt layers. Those 33 differed by a median 3% of the mean reaction energy (0.04 eV), and four by over 10%. On the same structures and one k-point, VASP differed from our DFT code by a mean 0.7% in both 173 reaction energies (0.01 eV) and 100 removal energies (0.03 eV).", "doubts": ["Some of these results are doubtful; see the notes after them."], "lowest_structure_in_r²SCAN+rVV10": "The added atoms lie on the surface, and break none of its back bonds.", "reaction_energies_eV (negative is downhill)": [{"reaction": "1/2 F₂(g) → F(surface)", "mean_from_the_starting_surface": {"r²SCAN+rVV10": -2.67, "RPBE": -2.07, "rev-vdW-DF2": -2.38}, "methods_on_its_sign": "they agree", "mean_from_1_to_4_in_the_cell": {"r²SCAN+rVV10": -2.66, "RPBE": -2.06, "rev-vdW-DF2": -2.37}}, {"reaction": "F(g) → F(surface)", "mean_from_the_starting_surface": {"r²SCAN+rVV10": -3.53, "RPBE": -3.05, "rev-vdW-DF2": -3.55}, "methods_on_its_sign": "they agree"}, {"reaction": "HF(g) → F(surface) + 1/2 H₂(g)", "mean_from_the_starting_surface": {"r²SCAN+rVV10": 0.14, "RPBE": 0.63, "rev-vdW-DF2": 0.34}, "methods_on_its_sign": "they agree"}], "taking_off_an_atom": {"about": "The energy to take one atom of the surface into the gas, alone or with ligands from within 5 Å. PET-MAD-S ranked up to 12 unlike atoms that have enough within that reach, mostly with only their own and the nearest others, and DFT relaxed what the easiest of those left behind. That had no further search, so each value is an upper bound on its reaction's energy in this cell. A lone atom was taken from a modified site. Bonds and moves are net changes, since a like atom can drop into the hole. Only these products were tried.", "from_this_surface": [{"leaves_as": "Pd(g)", "its_unpaired_electrons_in_r²SCAN+rVV10": 0, "energy_eV": {"r²SCAN+rVV10": 4.83, "RPBE": 3.36, "rev-vdW-DF2": 4.45}, "methods_on_the_sign": "they agree", "bonds_cut": {"Pd–Pd": 8, "Pd–F": 1}, "net_bonds_gained_by_the_rest": {"Pd–F": 2}, "atoms_tried": 4, "largest_move_of_the_rest_Å": 1.18, "doubts": ["Some of these results are doubtful; see the notes after them."], "notes_on_the_results": {"doubts": ["It's magnetic in r²SCAN+rVV10 (31.0 μB over all atoms) but hardly or not at all in RPBE, so that may be r²SCAN's known excess of magnetism.", "In r²SCAN+rVV10 the program warned of: unconfirmed state.", "In RPBE the program warned of: unconfirmed state.", "In rev-vdW-DF2 the program warned of: unconfirmed state."]}}, {"leaves_as": "PdF₂(g)", "its_unpaired_electrons_in_r²SCAN+rVV10": 2, "energy_eV": {"r²SCAN+rVV10": 4.81, "RPBE": 2.86, "rev-vdW-DF2": 4.29}, "methods_on_the_sign": "they agree", "bonds_cut": {"Pd–Pd": 8, "Pd–F": 4}, "its_ligands": "It had none of its 2 ligands, and took 2 from other atoms.", "atoms_tried": 11, "largest_move_of_the_rest_Å": 0.28, "doubts": ["Some of these results are doubtful; see the notes after them."], "notes_on_the_results": {"doubts": ["It's magnetic in r²SCAN+rVV10 (29.5 μB over all atoms) but hardly or not at all in RPBE, so that may be r²SCAN's known excess of magnetism.", "In r²SCAN+rVV10 the program warned of: unconfirmed state.", "In RPBE the program warned of: unconfirmed state.", "In rev-vdW-DF2 the program warned of: unconfirmed state."]}}], "from_the_starting_surface": [{"leaves_as": "Pd(g)", "its_unpaired_electrons_in_r²SCAN+rVV10": 0, "energy_eV": {"r²SCAN+rVV10": 5.07, "RPBE": 3.61, "rev-vdW-DF2": 4.66}, "methods_on_the_sign": "they agree", "bonds_cut": {"Pd–Pd": 8}, "atoms_tried": 1, "largest_move_of_the_rest_Å": 0.07, "doubts": ["Some of these results are doubtful; see the notes after them."], "notes_on_the_results": {"doubts": ["It's magnetic in r²SCAN+rVV10 (28.3 μB over all atoms) but hardly or not at all in RPBE, so that may be r²SCAN's known excess of magnetism.", "In r²SCAN+rVV10 the program warned of: unconfirmed state.", "In RPBE the program warned of: unconfirmed state.", "In rev-vdW-DF2 the program warned of: unconfirmed state."]}}]}, "the_modified_layer": {"about": "All in r²SCAN+rVV10, as means over each group. For the surface's own atoms, two numbers are the values before and after the modification. Bonds are judged by distance. A back bond joins two of the starting surface's atoms, other than H and terminal groups, and counts as broken once it's 25% longer or another atom has gone into it. ICOHP (more negative for a stronger covalent bond, and not a bond energy) and the bond order ICOBI come from our DFT code's own, still provisional projection, and compare only between bonds of the same elements. Bader's charges are left out where their basins are in doubt. Löwdin's depend on the projection, and show only trends.", "added_atoms": [{"atoms": "4 F, bonded to 2 Pd", "height_over_those_Å": 1.51, "Bader_charge_e": -0.62, "Löwdin_charge_e": -0.56, "F–Pd": {"length_Å": 2.097, "ICOHP_eV": -1.77, "ICOBI": 0.22}}], "lowest_and_highest_added_atom_over_the_starting_top_Å": [1.5, 1.59], "mean_distance_to_the_nearest_like_added_atom_Å": {"F": 3.91}, "the_surface's_atoms": [{"atoms": "8 Pd, bonded to 1 F of the added atoms", "rise_Å": 0.05, "Bader_charge_e": [-0.03, 0.23], "change_of_Löwdin_charge_e": 0.25, "size_of_the_Hirshfeld_moment_μB": [0.28, 0.42], "back_bonds_an_atom": {"before": 8.0, "kept": 8.0}, "kept_back_bonds": {"to": "Pd", "length_Å": [2.745, 2.764], "ICOHP_eV": [-0.94, -0.85], "ICOBI": [0.176, 0.164]}}], "broken_back_bonds_in_the_cell": 0, "the_cell's_net_and_summed_absolute_moments_μB": {"before": [28.15, 28.3], "after": [30.43, 30.5]}}, "levels_eV": {"work_function_before_and_after": {"r²SCAN+rVV10": [5.14, 6.19], "RPBE": [4.9, 5.87], "rev-vdW-DF2": [5.39, 6.32]}, "its_change": {"r²SCAN+rVV10": 1.05, "RPBE": 0.97, "rev-vdW-DF2": 0.93}}, "other_structures": {"others_that_r²SCAN+rVV10_relaxed_to_within_0.01_to_0.2_eV_a_cell": 8, "some_with_other_sites_or_bonds (which needn't be the next lowest)": [{"r²SCAN+rVV10_energy_above_this_one_eV_a_cell": 0.08, "added_atoms": "3 F bonded to 4 Pd; 1 F bonded to 2 Pd. Broken bonds of the surface's own: 0."}, {"r²SCAN+rVV10_energy_above_this_one_eV_a_cell": 0.71, "added_atoms": "3 F bonded to 2 Pd; 1 F bonded to 3 Pd. Broken bonds of the surface's own: 5."}]}, "structure": {"about": "Relaxed in r²SCAN+rVV10, in Cartesian Å, and without its 32 deepest atoms.", "cell": [[11.004, 0.0, 0.0], [0.0, 11.004, 0.0], [0.0, 0.0, 27.0]], "added": ["F 6.94 5.51 11.35", "F 6.65 11.00 11.32", "F 2.74 4.18 11.32", "F 10.06 11.00 11.26"], "others": ["Pd 6.90 4.08 9.83", "Pd 6.87 6.93 9.82", "Pd 6.87 1.43 9.82", "Pd 6.86 9.57 9.81", "Pd 1.30 4.13 9.80", "Pd 9.63 1.45 9.80", "Pd 9.63 9.55 9.79", "Pd 4.18 4.11 9.79", "Pd 9.65 6.86 9.75", "Pd 9.63 4.15 9.75", "Pd 4.11 6.90 9.74", "Pd 1.37 6.89 9.74", "Pd 4.11 1.36 9.73", "Pd 4.10 9.62 9.73", "Pd 1.39 1.37 9.73", "Pd 1.39 9.61 9.73", "Pd 8.25 2.73 7.88", "Pd 8.25 8.27 7.87", "Pd 5.51 2.77 7.86", "Pd 8.25 0.00 7.85", "Pd 5.50 5.50 7.85", "Pd 8.25 5.51 7.84", "Pd 5.52 8.24 7.84", "Pd 2.75 5.50 7.83", "Pd 5.51 0.00 7.83", "Pd 0.00 2.76 7.83", "Pd 10.99 0.00 7.83", "Pd 2.75 2.75 7.82", "Pd 0.01 5.50 7.82", "Pd 11.00 8.25 7.81", "Pd 2.75 11.00 7.80", "Pd 2.75 8.25 7.80", "Pd 6.88 4.13 5.90", "Pd 6.88 9.63 5.90", "Pd 6.88 1.38 5.90", "Pd 9.62 4.12 5.90", "Pd 6.88 6.88 5.90", "Pd 4.13 4.13 5.89", "Pd 9.62 9.63 5.89", "Pd 9.62 1.38 5.89", "Pd 9.62 6.88 5.89", "Pd 4.13 6.87 5.89", "Pd 1.37 1.38 5.89", "Pd 1.38 4.13 5.88", "Pd 4.14 1.38 5.88", "Pd 1.37 9.63 5.88", "Pd 4.14 9.63 5.88", "Pd 1.37 6.87 5.88"]}, "notes_on_the_results": {"doubts": ["It's magnetic in r²SCAN+rVV10 (30.5 μB over all atoms) but hardly or not at all in RPBE, so that may be r²SCAN's known excess of magnetism.", "In r²SCAN+rVV10 the program warned of: unconfirmed state.", "In RPBE the program warned of: unconfirmed state.", "In rev-vdW-DF2 the program warned of: unconfirmed state.", "Of the starting surface: It's magnetic in r²SCAN+rVV10 (28.3 μB over all atoms) but hardly or not at all in RPBE, so that may be r²SCAN's known excess of magnetism.", "Of the starting surface: In r²SCAN+rVV10 the program warned of: unconfirmed state.", "Of the starting surface: In RPBE the program warned of: unconfirmed state.", "Of the starting surface: In rev-vdW-DF2 the program warned of: unconfirmed state."]}, "run_times": ["r²SCAN+rVV10 relaxation of the starting surface in our DFT code, with other functionals' single points (80 atoms): 10,379 s on 16 vCPUs (Intel Xeon).", "r²SCAN+rVV10 relaxations of a gas in our DFT code, with other functionals' single points, 6 runs (1 to 3 atoms): 29 to 1,939 s each on 8 vCPUs (AMD EPYC, Intel Xeon).", "relaxations with the treatment undone, on the learned potential PET-MAD-S (1.6): 32 s on 32 vCPUs (Intel Xeon Platinum 8488C).", "r²SCAN+rVV10 relaxations of the surfaces that products leave behind, in our DFT code, with other functionals' single points, 2 runs (79 to 83 atoms): 2,116 to 7,800 s each on 32 vCPUs (AMD EPYC, Intel Xeon 6975P-C).", "basin hopping on the learned potentials PET-MAD-XS and PET-MAD-S (1.6), 2 runs (84 atoms): 905 to 911 s each on 16 vCPUs (AMD EPYC).", "r²SCAN+rVV10 relaxations of a coverage's candidates in our DFT code, with other functionals' single points (84 atoms): 20,096 s on 32 vCPUs (Intel Xeon).", "relaxations with a learned potential, and not DFT, 3 runs (84 atoms): 1 to 2 s each on one shared H100."]}